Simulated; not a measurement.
{"formula": "PbCd2Cl6", "space_group": "P-31m", "property": "Bader charges", "method": {"name": "r²SCAN+rVV10, with Bader's analysis of the density", "program": "our DFT code", "known_error": "In our tests on over 100 crystals, our DFT code's and VASP's mean charges of an element differed by 0.01 e in the median, and by about 0.3 e at most, in perchlorates, where our DFT code's match a calculation with all the electrons."}, "notes": ["A Bader charge is not an oxidation state: in a salt it's usually smaller, and in an alloy it also counts how the atoms share the space.", "Our own script averages the atoms' charges, and gives any maximum of the density on a bond between two like atoms of a non-metal or metalloid to those atoms.", "The values leave out spin–orbit coupling.", "The remaining notes are on the crystal's structure and ground state.", "Without spin–orbit coupling, the gap in r²SCAN+rVV10 of a halide of Tl or Pb is typically about 10% too narrow.", "With spin–orbit coupling a gap in r²SCAN+rVV10 is usually too narrow, so it needn't be nearer the real one than the gap without."], "values": {"mean_charges_e": {"Pb": 1.38, "Cd": 1.23, "Cl": -0.64}, "mean_basin_volumes_Å3": {"Pb": 24.5, "Cd": 15.7, "Cl": 30.8}}, "structure": {"cell": {"a": 6.725, "c": 6.178}, "sites": [["Pb", "1a", 0, 0, 0], ["Cd", "2d", "1/3", "2/3", 0.5], ["Cl", "6k", 0.3577, 0, 0.26]], "relaxed_in": "r²SCAN+rVV10", "starting_structure": "a calculated one from the Alexandria database"}, "ground_state": {"method": "r²SCAN+rVV10", "program": "our DFT code", "energy_above_hull_meV_per_atom": 25, "magnetic_order": "none"}, "run_times": {"this_property": ["Our DFT code, r²SCAN+rVV10 single point with Bader charges (9 atoms, 192 k-points): 30 s on 4 vCPUs (Intel Xeon)."]}}